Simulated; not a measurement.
{"formula": "Cu2BeGeS4", "space_group": "I-42m", "property": "pair of antisites", "of": {"defect": "Be and Cu on each other's sites", "charge": 0}, "method": {"name": "r²SCAN supercell, relaxed in a fixed cell", "program": "dft", "known_error": "It wasn't checked against measurement; in our tests larger cells changed it by up to 0.52 eV, and may change it by more where the two atoms aren't neighbours or leave their sites."}, "notes": ["Two nearby atoms of unlike elements, from among Be, Cu and Ge, were exchanged in a supercell of 64 atoms that repeats every 10.1 Å, and all atoms were relaxed in the fixed cell.", "Only the neutral defect was calculated, though in a crystal with a gap a charged one may cost less.", "The remaining notes are on the crystal's structure and ground state.", "r²SCAN puts Cu's and Ag's filled d levels too high, so such a compound's gap is typically 0.6 to 1.1 eV too narrow, and can close."], "structure": {"cell": {"a": 5.072, "c": 10.663}, "sites": [["Cu", "4d", 0, 0.5, 0.25], ["Be", "2a", 0, 0, 0], ["Ge", "2b", 0, 0, 0.5], ["S", "8i", 0.2398, 0.2398, 0.1198]], "relaxed_in": "r²SCAN", "starting_structure": "a calculated one, made by putting other elements into a structure from the Materials Project or the Crystallography Open Database and relaxing it with the learned potential PET-OMat"}, "values": {"energy_to_exchange_two_nearby_atoms_eV": 0.14}, "ground_state": {"method": "r²SCAN", "program": "dft", "energy_above_hull_meV_per_atom": 26, "magnetic_order": "none"}, "notes_on_the_results": {"notes": ["The cheapest pair is Be–Cu (3.68 Å), whose exchange takes 0.14 eV.", "The mean distance to the atoms that were nearest to each site goes from 2.14 to 2.28 Å with Cu on Be's site (4 S) and from 2.27 to 2.14 Å with Be on Cu's site (4 S).", "The crystal's gap in r²SCAN is 0.69 eV, and the swap leaves no level deep in it, and no free electrons or holes.", "A learned potential (PET-OMat) gave DFT its first guesses, and found no other low minimum by pushing the atoms around this pair, leaving aside any in which it goes back. Also relaxed: Be–Ge (3.59 Å), 0.93 eV higher. A further pair was relaxed only with that potential, which puts Cu–Ge (3.68 Å) higher, though it can misrank them."]}, "run_times": {"this_property": ["The learned potential PET-OMat, relaxations of a supercell with an antisite pair (64 atoms, 3 defect positions): 26 s on 16 vCPUs (AMD EPYC).", "r²SCAN relaxation in a fixed cell, 2 runs (64 atoms, 16 k-points): 38 s (5 steps) and 50 s (4 steps) on 16 vCPUs (AMD EPYC).", "r²SCAN relaxation in a fixed cell (64 atoms, 16 k-points, 4 steps): 5 s on one H100 GPU.", "r²SCAN single point, 4 runs: from 8 s (8 atoms, 128 k-points) to 4.5 min (64 atoms, 16 k-points, spin-polarised) on 4 vCPUs, summing to 11 min.", "r²SCAN single point (64 atoms, 16 k-points, spin-polarised): 43 s on 16 vCPUs (AMD EPYC).", "r²SCAN single point (64 atoms, 16 k-points, spin-polarised): 5 s on one H100 GPU.", "Together these used 87 vCPU-minutes and 10 s of an H100.", "Its runs, timed or not, include those on the perfect crystal."]}}